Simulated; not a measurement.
{"formula": "CaAl2Si2", "space_group": "P-3m1", "property": "optical response and colour of a metal", "method": {"name": "r²SCAN", "program": "dft", "known_error": "In our tests on 21 metals, its reflectance near 633 nm missed the measured one by 4 percentage points in the median, but by 19 to 28 in copper, TiN and AuAl₂, and in an earlier test by 38 in VN."}, "notes": ["The spectrum is that of independent particles, without local fields or spin–orbit coupling. The free electrons' damping isn't calculated, but taken as 0.1 eV. The transitions between bands are smeared by 0.1 eV, and their lifetimes, which would smooth peaks and dips, are left out.", "A reflectance is a flat surface's at normal incidence, and the colour is that of its mirror reflection in daylight. They and ε are means over polarisations. The film is free-standing and has that mean ε, and the sunlight is AM1.5G. The sphere is far smaller than the wavelength, and a value for a range is a mean over photon energy."], "caution": "Some of these results are doubtful; see the notes after them.", "values": {"unscreened_plasma_energy_of_free_electrons_eV": null, "polarisation_of_plasmon_and_onset": "none, as they are those of the mean ε", "lowest_plasmon_eV": null, "interband_onset_eV": null, "reflectance_percent": {"450 nm": 52, "550 nm": 47, "633 nm": 43, "650 nm": 43}, "permittivity_at_633_nm": {"ε1": 21, "ε2": 7.9}, "interband_ε2": {"0.5 eV": 0.75, "0.75 eV": 0.19, "1 eV": 0.1, "1.25 eV": 1.0, "1.5 eV": 5.7, "2 eV": 8.4, "3 eV": 30, "5 eV": 9.9}, "colour_CIELAB": {"L*": 74, "a*": 0, "b*": -6, "C*": 6}, "sunlight_absorbed_by_an_opaque_piece_percent": 57, "daylight_through_a_10_nm_film_percent": 25, "width_of_hyperbolic_range_eV": 0.02, "absorption_of_a_small_sphere_in_water_um2_per_um3": {"400 to 700 nm": 5.0, "700 to 1350 nm": 0.9}, "mean_interband_ε2_from_800_to_2500_nm": 1.3}, "structure": {"cell": {"a": 4.139, "c": 7.102}, "sites": [["Ca", "1a", 0, 0, 0], ["Al", "2d", "1/3", "2/3", 0.3712], ["Si", "2d", "1/3", "2/3", 0.7346]], "relaxed_in": "r²SCAN", "starting_structure": "a measured one from the Crystallography Open Database"}, "ground_state": {"method": "r²SCAN", "program": "dft", "energy_above_hull_meV_per_atom": 0, "magnetic_order": "none"}, "notes_on_the_results": {"notes": ["In this method it is a semimetal, whose few free carriers depend on how the Fermi level is smeared. Their plasma energy comes out about 1.4 eV (1.6 across c and 1.0 along c), which is too rough to count as a value, and the plasmon gets none either.", "Up to 8 eV, the mean ε₂ of the transitions between bands has a local peak of 30 at 3.0 eV. It is already over 1 at 0.3 eV, the lowest energy that is looked at, so no onset is given. But it falls under 1 higher up. Counting only energies below 5 eV, it stays there longest from 0.46 eV, and that stretch ends at 1.25 eV.", "At 633 nm, depending on the polarisation, it reflects 42% across c and 46% along c, a contrast of 4 points.", "The absorption of a small sphere of it in water has no strong, clear peak between 0.5 and 5 eV, but rises to 41 μm² per μm³ by 5 eV. The sphere's plasmon needs ε₁ near −3.5 and a small ε₂.", "From 3.43 eV to 4.25 eV, ε₁ is negative for one polarisation and positive for another, and that is the widest of several such stretches. But to count as hyperbolic it has to be larger in size than ε₂ in both, and no such range is 0.05 eV wide. Within that stretch it comes nearest at 4.09 eV, where ε is −5.2 + 21i across c and 6.0 + 23i along c."]}, "run_times": {"this_property": ["r²SCAN single point with independent-particle optics (5 atoms, 648 k-points, 36 empty bands): 5.0 min on 4 vCPUs (Intel Xeon 6975P-C)."]}}